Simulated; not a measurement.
{"formula": "As2TeSe2", "space_group": "C2/m", "property": "electric field gradients and quadrupole couplings", "method": {"name": "r²SCAN+rVV10", "program": "dft", "known_error": "In our tests on 74 crystals, 83 quadrupole couplings of various elements lay typically 10% from the measured ones, and within 25% four times in five, though small ones can be far off."}, "notes": ["The gradients are for atoms at rest. Vzz is the tensor's principal value of largest size. A coupling is the size of eQVzz/h, for the isotope's tabulated quadrupole moment Q (Stone, IAEA, INDC(NDS)-0833, 2021). A site's number counts its element's sites in the structure's order.", "Spin–orbit coupling is left out, which can move the gradients at and beside Te. In our tests it moved some heavy elements' by next to nothing, and Bi's in Bi₂Se₃ by over half.", "The remaining notes are on the crystal's structure and ground state.", "Without spin–orbit coupling, a narrow gap in r²SCAN+rVV10 of a compound of Sb, Te, Hg or Tl can be too wide as well as too narrow."], "caution": "Some of these results are doubtful; see the notes after them.", "structure": {"cell": {"a": 14.327, "b": 3.842, "c": 9.507, "beta": 94.86}, "sites": [["As", "4i", 0.1178, 0, 0.4333], ["As", "4i", 0.2952, 0, 0.8632], ["Te", "4i", 0.4738, 0, 0.7213], ["Se", "4i", 0.1373, 0, 0.9653], ["Se", "4i", 0.2662, 0, 0.3298]], "relaxed_in": "r²SCAN+rVV10", "starting_structure": "a calculated one, made by putting other elements into a structure from the Materials Project or the Crystallography Open Database and relaxing it with the learned potential PET-OMat"}, "values": {"sites": {"As1": {"Vzz_1e21_V_per_m2": -10.7, "asymmetry": 0.5, "Vzz_axis": "at 51° to its shortest bond (to Se)", "isotope": "75As", "quadrupole_coupling_size_MHz": 80.8, "highest_NQR_line_MHz": 42.1}, "As2": {"Vzz_1e21_V_per_m2": -4.68, "asymmetry": 0.18, "Vzz_axis": "at 20° to its shortest bond (to Se)", "isotope": "75As", "quadrupole_coupling_size_MHz": 35.2, "highest_NQR_line_MHz": 17.7}, "Te": {"Vzz_1e21_V_per_m2": -46.6, "asymmetry": 0.33}, "Se1": {"Vzz_1e21_V_per_m2": 6.05, "asymmetry": 0.87}, "Se2": {"Vzz_1e21_V_per_m2": 23.1, "asymmetry": 0.21}}}, "ground_state": {"method": "r²SCAN+rVV10", "program": "dft", "energy_above_hull_meV_per_atom": 2, "magnetic_order": "none"}, "notes_on_the_results": {"notes": ["By Löwdin's projections, As1's p orbital along the axis of Vzz holds 1.12 electrons, and the two across it 0.94 each on average; As2's p orbital along the axis of Vzz holds 0.95 electrons, and the two across it 0.90 each on average. These counts move charge from anions to cations, so they compare only between sites with like neighbours, and to about 0.03 electron. In our tests an imbalance of under 0.2 electron followed the gradient poorly.", "Where the asymmetry is near 1, Vzz's sign and axis say little."]}, "run_times": {"this_property": ["r²SCAN+rVV10 single point with electric field gradients (10 atoms, 144 k-points): 23 s on 4 vCPUs (AMD EPYC).", "r²SCAN+rVV10 single point (10 atoms, 144 k-points): 34 s on 4 vCPUs (AMD EPYC).", "Together these used 3.8 vCPU-minutes."]}}